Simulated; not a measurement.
{"formula": "PbIn2S4", "space_group": "Pnma", "property": "lattice thermal conductivity", "of": {"temperature_K": 600}, "method": {"name": "the phonons' Boltzmann equation with three-phonon, four-phonon and isotope scattering, and wave-like tunnelling between branches, on forces from r²SCAN", "program": "The DFT code, phono3py 4.13 and FourPhonon 1.3, with our own scripts for the force constants", "known_error": "In our tests near 300 K, some in PBEsol, crystals that were too anharmonic for this method or had imaginary modes came out at 0.3 to 4 times the measured value."}, "notes": ["Wavevectors q are in the reciprocal axes of the conventional cell.", "The vibrations are calculated without spin–orbit coupling, which can shift them with such heavy atoms.", "The remaining notes are on the crystal's structure and ground state.", "With spin–orbit coupling a gap in r²SCAN is usually too narrow, so it needn't be nearer the real one than the gap without."], "caution": "Some of these results are doubtful; see the notes after them.", "structure": {"cell": {"a": 11.902, "b": 3.867, "c": 13.746}, "sites": [["Pb", "4c", 0.2541, 0.25, 0.1621], ["In", "4c", 0.0689, 0.25, 0.3872], ["In", "4c", 0.0802, 0.25, 0.9018], ["S", "4c", 0.0882, 0.25, 0.5724], ["S", "4c", 0.2946, 0.25, 0.8363], ["S", "4c", 0.3768, 0.25, 0.528], ["S", "4c", 0.4629, 0.25, 0.2807]], "relaxed_in": "r²SCAN", "starting_structure": "a measured one from the Crystallography Open Database"}, "values": {"conductivity_W_per_m_K": null}, "ground_state": {"method": "r²SCAN", "program": "dft", "energy_above_hull_meV_per_atom": 0, "magnetic_order": "none"}, "notes_on_the_results": {"notes": ["The conductivity isn't settled, since at 600 K the calculated widths of its phonons are on average 13.5% of their frequencies, and we trust this perturbation theory only up to 8%. The fitted force constants give no imaginary phonon.", "The solution itself came to 0.56 W/(m K), as a mean over directions. That and the figures below may be far off, and count as no values. In our tests, crystals that were too anharmonic mostly came out at 0.4 to 0.9 times their measured conductivities, but CuI at 4 times. The force constants were fitted to the forces in 50 randomly displaced supercells, with Born charges found by perturbation theory with r²SCAN.", "By direction, the solution came to 0.45 W/(m K) along a, 0.72 along b and 0.50 along c.", "The heat capacity is 1.80 MJ/(m³ K). In displacements as large as classical thermal motion's, the cubic forces are 27% of the harmonic ones. The strongest bonds set that figure, which says little of a loosely held atom. Over all the modes, most of which carry little heat, the phonons' widths are on average 13.5% of their frequencies. Four-phonon collisions make 25% of the scattering of those that carry the heat.", "Half of the heat is carried by phonons below 43 cm⁻¹, and nine tenths below 163, in a spectrum that reaches 327. Half is carried by free paths of over 1.6 nm, in modes that hold 1.9% of the heat capacity. Half is carried by phonons that are faster than 1.4 km/s, and half by those that live longer than 1.2 ps. These medians follow whichever modes still carry the heat, so more scattering can raise them.", "By frequency, in steps of 25 cm⁻¹ from zero, the shares of the heat are 32, 21, 16, 11, 5, 4, 2, 1, 2 and 3%, with 4% above 250. By branch, counted from the lowest at each wavevector, the first 6 carry 15, 19, 6, 1, 2 and 3%, and the other 78 together 54%.", "These are the 8 modes with the largest shares of the heat on this mesh of 195 wavevectors, each with its number of equivalent wavevectors, its frequency, speed and lifetime, and their joint share: branch 2 at q = (1/5, 0, 0), ×2, 11 cm⁻¹, 2.0 km/s, 22 ps, 3.7%; branch 3 at q = (1/5, 0, 0), ×2, 19 cm⁻¹, 3.2 km/s, 7.3 ps, 3.1%; branch 2 at q = (1/5, 1/13, 0), ×4, 19 cm⁻¹, 2.0 km/s, 7.5 ps, 2.6%; branch 2 at q = (0, 0, 1/3), ×2, 18 cm⁻¹, 1.9 km/s, 9.8 ps, 2.6%; branch 1 at q = (0, 1/13, 0), ×2, 14 cm⁻¹, 2.0 km/s, 11 ps, 2.4%; branch 1 at q = (1/5, 1/13, 0), ×4, 18 cm⁻¹, 1.9 km/s, 7.5 ps, 2.4%; branch 2 at q = (0, 1/13, 0), ×2, 15 cm⁻¹, 2.2 km/s, 8.2 ps, 2.2%; branch 2 at q = (0, 1/13, 1/3), ×4, 22 cm⁻¹, 1.9 km/s, 5.6 ps, 2.2%. The modes nearest Γ also stand for the longer waves that the mesh misses, so their shares, and those of the lowest frequencies, depend on the mesh. The four-phonon rates are sampled at random, so the lifetime and share of a mode that is scattered mostly that way can be far off.", "It would be 18% higher without four-phonon scattering, the same with one isotope of each element, and 1% lower by relaxation times, which treat every collision as resisting the flow. Tunnelling between modes gives 59% of it, or 0.33 W/(m K), which is left out of the shares of the heat above. Our own correction for the longest sound waves, which phono3py's mesh samples poorly, gives 5% of the conductivity. In grains of 100 nm, whose walls scatter every phonon, it is 0.54 W/(m K), or 96% as much. That includes 0.33 W/(m K) of tunnelling, which was calculated again with the walls' scattering added to the modes' widths. Of the heat in those grains, tunnelling aside, half is carried below 49 cm⁻¹ and nine tenths below 178, and the lowest three branches carry 36%. With tunnelling, the conductivity within such a grain is 0.43 W/(m K) along a, 0.70 along b and 0.49 along c. Tunnelling isn't calculated again for the mean values without four-phonon scattering and with one isotope of each element, but is held at 0.33 W/(m K).", "By the fitted force constants, the lowest optical mode at Γ is 25 cm⁻¹, moving the atoms mostly along b, with 97% of its kinetic energy on Pb; and the lowest mode of the waves that double the cell, at q = (0, 0, 1/2), is 22 cm⁻¹, moving the atoms mostly along b, with 81% of its kinetic energy on Pb and 13% on In. Under 40 cm⁻¹ the fit can be off by tens of cm⁻¹, and can hide a weak instability. A mode can be low because its atoms are heavy, so these shares needn't show which atom is held most loosely.", "At 600 K its phonons are strongly damped. Heat then also shifts their frequencies, which is left out, and can change the value by a third or more.", "A separate calculation of its harmonic spectrum, by frozen waves, found no imaginary mode at its own wavevectors.", "The remaining notes are on the crystal's structure and ground state.", "The crystal's relaxation moved far from the starting structure.", "Learned potentials relaxed some other structures of this formula and put them higher, and DFT didn't calculate them, so one may still be lower.", "Spin–orbit coupling narrows the gap in r²SCAN little, if at all. In our tests on such compounds of Pb, Bi or Po, that gap was typically 20 to 30% narrower than HSE06's, which may itself be too wide."]}, "run_times": {"this_property": ["Drawing of randomly displaced supercells: 2 s on 4 vCPUs (Intel Xeon).", "r²SCAN single point, 54 runs: from 15 s (84 atoms, 5 k-points) to 1.9 min (140 atoms, 2×2×2 k-mesh) on 16 vCPUs (Intel Xeon), summing to 37 min.", "r²SCAN DFPT permittivity and Born charges with their ground state (28 atoms, 24 k-points, further k-points of its own for the field's response): 4.1 min on 16 vCPUs (Intel Xeon).", "phono3py and FourPhonon, phonon Boltzmann transport with three-phonon scattering and randomly sampled four-phonon processes, after a fit of force constants to given forces (28 atoms, 195 three-phonon q-points): 8.7 min on 16 vCPUs (Intel Xeon).", "Together these used 13 vCPU-hours."]}}